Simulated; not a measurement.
{"formula": "MgZnSe2", "space_group": "I-42d", "property": "point defect", "of": {"defect": "Zn on Se's site"}, "method": {"name": "DD-RSH-CAM supercell at one k-point, with the atoms held where r²SCAN+rVV10 left them after a search in PBEsol, and corrected for its size", "program": "VASP 6.6.1, with our DFT code for the band gap and the permittivities, and pydefect 0.10.1 for the correction", "known_error": "This sort of defect wasn't checked systematically, but donors' levels deeper than 0.1 eV were 0.4 eV from measured ones on average, and anion vacancies' 0.2 eV."}, "notes": ["Charges from +4 to −4 were calculated, in a supercell of 48 atoms whose images lie 10.8 Å apart. There, at one mean-value k-point, away from Γ, VASP relaxed 30 defect structures with PBEsol, and then, with r²SCAN+rVV10, the best at each charge that the defect held. A relaxation stops, often at its first step in the second functional, once it is predicted to gain under 4 meV more in the first or 8 meV in the second, and that gain is counted. One that runs out of steps may have up to 50 meV left. The size correction (after Kumagai and Oba) uses a static permittivity of 7.8 to 7.9 by axis.", "The remaining notes are on the crystal's structure and ground state.", "The gap in r²SCAN+rVV10 is typically 20 to 30% too narrow, by our tests."], "caution": "Some of these results are doubtful; see the notes after them.", "structure": {"cell": {"a": 5.8, "c": 11.514}, "sites": [["Mg", "4a", 0, 0, 0], ["Zn", "4b", 0, 0, 0.5], ["Se", "8d", 0.2657, 0.25, 0.125]], "relaxed_in": "r²SCAN+rVV10", "starting_structure": "a calculated one from the Alexandria database"}, "values": {"host_band_gap_eV": 3.84, "stable_charges": [4, 2, 1, 0, -1], "further_charges_may_be_stable": true, "transition_levels": [{"charges": "+4/+2", "above_valence_band_eV": 0.76, "below_conduction_band_eV": 3.08}, {"charges": "+2/+1", "above_valence_band_eV": 2.31, "below_conduction_band_eV": 1.53}, {"charges": "+1/0", "above_valence_band_eV": 2.43, "below_conduction_band_eV": 1.41}, {"charges": "0/-1", "above_valence_band_eV": 3.46, "below_conduction_band_eV": 0.37}]}, "ground_state": {"method": "r²SCAN+rVV10", "program": "our DFT code", "energy_above_hull_meV_per_atom": 25, "magnetic_order": "none"}, "notes_on_the_results": {"notes": ["VASP then ran DD-RSH-CAM on seven of the defect's structures and on the perfect cell, with the atoms held. Those are the states that were stable in r²SCAN or might become so, and the hybrid hasn't tested any other charge. The valence-band top is the perfect cell's highest level, moved by r²SCAN's step from its k-point to the true top, and the gap of 3.8 eV is DD-RSH-CAM's by our DFT code. DD-RSH-CAM's share of exact exchange falls from 100% at short range to 19% at long range, which is the inverse of the crystal's electronic permittivity, and is half way between at 0.4 Å.", "As the Fermi level rises through the gap, the defect's charge goes from +4 to +2, then +1, then 0, then −1. (+4/+2) lies 0.76 eV above the valence-band top and 3.08 eV below the conduction-band bottom. It takes more than one electron at once, but there the charge +3 lies 0.08 eV higher, so near that a negative U isn't shown. (+2/+1) lies 2.31 eV above the valence-band top and 1.53 eV below the conduction-band bottom. (+1/0) lies 2.43 eV above the valence-band top and 1.41 eV below the conduction-band bottom. (0/−1) lies 3.46 eV above the valence-band top and 0.37 eV below the conduction-band bottom.", "Counting from the valence-band top, the study from r²SCAN+rVV10's energies, in HSE06's gap of 3.1 eV, has (+4/+2) at 0.14 eV; (+2/+1) at 1.55 eV; (+1/0) at 1.72 eV; (0/−1) at 2.83 eV. That puts (+4/+2) 2.92 eV, (+2/+1) 1.51 eV, (+1/0) 1.34 eV and (0/−1) 0.23 eV below HSE06's conduction-band bottom.", "At a charge of −1, with one unpaired electron and 58% of the atoms' spin on two Zn and one Mg, it has 2 Zn at 2.33 Å and 2 Mg at 2.65 Å, where Se had 2 Zn at 2.45 Å and 2 Mg at 2.56 Å, and lies 0.4 Å off the site, and one Zn atom has moved 0.7 Å off its site. At a charge of 0, it has 2 Zn at 2.36 Å and 2 Mg at 2.80 Å, where Se had 2 Zn at 2.45 Å and 2 Mg at 2.56 Å, and lies 0.5 Å off the site, and 2 Zn atoms have moved 0.6 to 0.7 Å off their sites. At a charge of +1, with one unpaired electron and 66% of the atoms' spin on three Zn, it has 2 Zn at 2.45 to 2.48 Å and 2 Mg at 3.01 to 3.06 Å, where Se had 2 Zn at 2.45 Å and 2 Mg at 2.56 Å, and lies 0.5 Å off the site. At a charge of +2, it has 1 Zn at 2.61 Å, 3 Se at 2.75 to 2.81 Å and 2 Mg at 2.79 Å, where Se had 2 Zn at 2.45 Å and 2 Mg at 2.56 Å (of which 1 Zn is now 4.91 Å away), and lies 1.9 Å off the site. At a charge of +4, it has 3 Se at 2.35 to 2.38 Å, where Se had 2 Zn at 2.45 Å and 2 Mg at 2.56 Å (of which 2 Mg are now 3.62 to 3.68 Å away and 2 Zn are now 3.59 to 5.77 Å away), and lies 3.0 Å off the site, and 2 Mg atoms have moved 0.7 to 0.8 Å away from the defect's site.", "At a charge of +4 it has moved so far that it is really an interstitial beside a vacancy. Only the nearest neighbours are listed, so longer bonds may be left out.", "The charge +1 is stable by only 0.06 eV, which is within this method's error, so it may not be stable at all.", "Another form of this crystal is 1 meV per atom lower, so this one may be unstable to a distortion that this supercell can't hold."]}, "run_times": {"this_property": ["Our DFT code, r²SCAN DFPT permittivity and Born charges with their ground state (8 atoms, 75 k-points, further k-points of its own for the field's response): 34 s on 4 vCPUs (AMD EPYC).", "Our DFT code, RPA@r²SCAN dielectric matrix at one q-point with its ground state (8 atoms, 4 k-points, 808 empty bands, 150 eV screening cutoff): 17 s on 16 vCPUs (AMD EPYC).", "Our DFT code, DD-RSH-CAM single point (8 atoms, 75 k-points): 50 s on 16 vCPUs (AMD EPYC).", "Our DFT code, r²SCAN single point, 2 runs (8 atoms): 7 s (75 k-points) and 12 s (200 k-points) on 4 vCPUs (AMD EPYC).", "Our DFT code, r²SCAN single point with band energies, 3 runs (8 atoms): from 9 s (75 k-points, bands at 3 k-points) to 16 s (75 k-points, bands at 49 k-points) on 4 vCPUs (AMD EPYC), summing to 34 s.", "Our DFT code, HSE06 single point (8 atoms, 75 k-points): 32 s on 16 vCPUs (AMD EPYC).", "Our DFT code, r²SCAN DFPT Γ-point phonons, permittivity and Born charges with their ground state (8 atoms, 75 k-points, further k-points of its own for the field's response): 28 s on 16 vCPUs (AMD EPYC).", "pydefect, finite-size charge corrections, 40 runs: 2 to 4 s each on 4 vCPUs, summing to 1.8 min.", "Its runs, timed or not, include those on the perfect crystal, and the semilocal search for the defect's structures."]}}